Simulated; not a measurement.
{"formula": "C13H13N3O2", "space_group": "P2_1", "property": "refractive index and optical absorption", "method": {"name": "r²SCAN+rVV10 by independent particles, moved to HSE06's gap, without excitons, local fields, phonons or spin–orbit coupling", "program": "dft", "known_error": "In our tests on three crystals of molecules or rare-gas atoms the refractive index was 6 to 9% too high, partly because their relaxed cells are denser than the measured ones."}, "notes": ["Local fields, which are strong in a molecule or a molecular ion, would lower the index most along its bonds, and can halve the birefringence, though they hardly changed a carbonate's.", "The onsets rest on HSE06's gap, which is too narrow in such crystals, and leave out excitons, which lower a real edge and so take back much of that error, or reverse it. In our two tests, that gap lay 0.3 and 0.4 eV above the measured edge of absorption.", "Coordinates of k are in the reciprocal axes of the conventional cell.", "The remaining notes are on the crystal's structure and ground state.", "In a crystal of molecules, the gap in r²SCAN+rVV10 was typically 35 to 45% narrower than by G₀W₀ in our tests."], "structure": {"cell": {"a": 5.179, "b": 6.253, "c": 17.541, "beta": 92.66}, "sites": [["C", "2a", 0.0182, 0, 0.1666], ["C", "2a", 0.1163, 0.393, 0.8925], ["C", "2a", 0.1209, 0.8954, 0.6011], ["C", "2a", 0.1524, 0.7742, 0.5358], ["C", "2a", 0.2698, 0.0329, 0.7301], ["C", "2a", 0.2873, 0.7639, 0.833], ["C", "2a", 0.3027, 0.8877, 0.662], ["C", "2a", 0.3453, 0.4813, 0.9246], ["C", "2a", 0.3687, 0.6439, 0.5306], ["C", "2a", 0.4022, 0.2458, 0.7159], ["C", "2a", 0.4302, 0.6694, 0.8952], ["C", "2a", 0.4485, 0.1366, 0.4088], ["C", "2a", 0.4803, 0.2579, 0.3434], ["H", "2a", 0.0059, 0.7805, 0.4896], ["H", "2a", 0.0495, 0.4949, 0.3945], ["H", "2a", 0.0623, 0.0588, 0.7362], ["H", "2a", 0.1975, 0.9339, 0.1906], ["H", "2a", 0.2794, 0.0359, 0.4126], ["H", "2a", 0.3124, 0.3239, 0.6659], ["H", "2a", 0.3349, 0.2508, 0.2967], ["H", "2a", 0.3896, 0.3533, 0.7646], ["H", "2a", 0.393, 0.2442, 0.0828], ["H", "2a", 0.3964, 0.5483, 0.4801], ["H", "2a", 0.394, 0.7197, 0.2952], ["H", "2a", 0.4519, 0.4016, 0.9708], ["H", "2a", 0.4544, 0.5026, 0.1769], ["O", "2a", 0.1482, 0.0991, 0.9702], ["O", "2a", 0.1872, 0.6254, 0.1079], ["N", "2a", 0.0213, 0.1951, 0.9199], ["N", "2a", 0.0636, 0.6806, 0.8034], ["N", "2a", 0.3767, 0.9428, 0.8009]], "relaxed_in": "r²SCAN+rVV10", "starting_structure": "a measured one from the Crystallography Open Database"}, "values": {"refractive_index_at_long_wavelengths": 1.87, "electronic_permittivity": 3.48, "refractive_index_at_589_nm": 2.0, "refractive_index_at_589_nm_by_polarisation": {"at 32° from a": 1.84, "at 35° from c": 1.95, "along b": 2.21}, "birefringence_at_long_wavelengths": 0.223, "birefringence_at_589_nm": 0.363, "abbe_number": 5.1, "onset_of_direct_absorption_at_1_per_μm_eV": 2.81, "onset_above_band_gap_eV": 0.0, "onset_of_direct_absorption_at_10_per_μm_eV": 2.86, "direct_absorption_at_589_nm_per_μm": 0, "efficiency_of_an_ideal_solar_cell_0.5_μm_thick_by_direct_absorption_percent": 6.8}, "ground_state": {"method": "r²SCAN+rVV10", "program": "dft", "energy_above_hull_meV_per_atom": 284, "magnetic_order": "none"}, "notes_on_the_results": {"notes": ["Every transition is moved up by 0.71 eV, which makes the least direct gap 2.81 eV, as in HSE06. That is also its band gap.", "The transition across r²SCAN+rVV10's least direct gap, at the zone-boundary point k = (0.5, 0, −0.5), is allowed: its Kane energy 2|p|²/m is 1.06 eV, as a mean over polarisations.", "Some polarisation reaches 1 per μm at 2.81 eV, and at 2.97 eV all of them do, a spread of 0.16 eV. The first polarisation lies along b and the last at 24° from a, 90° apart.", "Up to 10 eV, the mean ε₂, smoothed by 0.1 eV, has peaks of 4.0 at 3.2 eV, 4.9 at 5.9 eV and 1.2 at 7.8 eV.", "Sunlight (AM1.5G) offers 3.0 mA/cm² above the band gap of 2.81 eV, of which a film 500 nm thick on a mirror, with no reflection at its front, absorbs 2.9. With only the radiative loss of a perfect absorber with that gap, a film's efficiency would be 6.8%."]}, "run_times": {"this_property": ["HSE06 single point with band energies (62 atoms, 18 k-points, bands at 6 k-points): 52 s on 32 vCPUs (Intel Xeon).", "r²SCAN+rVV10 single point with independent-particle optics (62 atoms, 36 k-points, 235 bands, k·p interpolation between the k-points): 81 s on 16 vCPUs (Intel Xeon).", "r²SCAN+rVV10 single point with independent-particle optics (62 atoms, 36 k-points, 1 k-point for the optics, 79 empty bands): 48 s on 16 vCPUs (Intel Xeon).", "Together these used 62 vCPU-minutes."]}}